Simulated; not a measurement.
{"material": "monolayer SnS on Ta₂Se", "family": "contacts to monolayer semiconductors", "design": {"channel": "SnS", "contact": "Ta2Se", "face": null}, "system": "monolayer SnS on Ta₂Se", "channel": "SnS", "contact": "Ta₂Se", "contact_structure": "tetragonal", "contact_face": "(001)", "method": "One unstrained sheet on a slab of the contact, relaxed in r²SCAN+rVV10 by our DFT code, with 0.1 eV of Gaussian smearing, from a structure that the learned potential PET-MAD had chosen and relaxed. The free sheet's HSE06 band edges, with spin–orbit shifts from r²SCAN in VASP, are placed by the electrostatic potential at the sheet's innermost atoms. The values are the cells' weighted mean.", "check_against_measurements": {"summary": "Against published spectra of 18 monolayers on clean conductors (such as those of Bruix et al.), hole barriers were 0.20 eV off (root mean square, and 0.64 at worst), and the change from one channel to another 0.13 eV off, while three monolayer transistors' electron barriers (Xing et al. and Liu et al.) were 0.16 to 0.63 eV under the calculated ones. The change from one contact to another is much less sure: in those spectra it was 0.23 eV off, no better than predicting no change (0.20), and in devices, mostly of thicker flakes that were calculated as one sheet, it was 0.34 eV off against 0.42, a gain that rests on one laboratory's series, with only 5 of 14 large calculated changes measured at half their size or more. One more measured contact gave no result, as its relaxation didn't settle. A later comparison, with one spectrum each of MoSSe, WSSe, PtTe₂, phosphorene, arsenene and PbI₂ (such as that of Sakano et al.), was worse: their hole barriers were 0.38 eV off (0.73 for phosphorene), and a change of channel 0.41 eV, against 0.73 for predicting none. Beyond those, only the dichalcogenides of Mo and W, PtSe₂, InSe and GaSe were compared. The other properties, the metallic compounds and most of the other contacts weren't.", "properties": {"electron barrier": {"bar": "missed, with an error of 0.23 eV in a change of contact in spectra, against 0.20 for predicting no change, though it met the bar in devices and, over all the spectra, for a change of channel", "least_change_taken_as_resolved": "0.45 eV"}, "hole barrier": {"bar": "missed, with an error of 0.23 eV in a change of contact in spectra, against 0.20 for predicting no change, though it met the bar in devices and, over all the spectra, for a change of channel", "least_change_taken_as_resolved": "0.45 eV"}}, "failed": {"a barrier's change between two contacts, against spectra": "an error in a change of 0.23 eV, against a bar of 0.40 and 0.20 for predicting no change, though it beat that against devices"}}, "limits": "This is an ideal, clean and static contact to an undoped sheet, unlike a metal that is evaporated straight onto one. The free sheet's edges are moved rigidly, which leaves out the contact's screening of the gap and the mixing of their states. Barriers read from transistors can be far lower. Only pure Fe, Co and Ni have spin, and no charge density wave is looked for, though a contact's free top layer can relax into one. The sheet can shift one thin slab's work function by up to about 0.3 eV.", "definitions": "The electron barrier is the sheet's conduction edge less the Fermi level, and the hole barrier the Fermi level less its valence edge. The spacing is between the two facing planes of atoms. The work of separation parts the two without letting either relax.", "free_sheet": {"structure": "puckered", "lattice_A": [3.959, 4.351], "ionisation_energy_eV": 5.134, "electron_affinity_eV": 2.996}, "values": {"electron_barrier_eV": 0.866, "hole_barrier_eV": 1.272, "work_function_of_slab_underside_eV": 3.783, "vacuum_level_change_on_adding_sheet_eV": 0.104, "rigid_work_of_separation_J_per_m2": 0.348, "spacing_between_outer_planes_A": 3.232}, "cells": [{"contact_thickness": "1 layer", "contact_strains": [0.0048, -0.0284], "area_A2": 155.03, "weight": 0.36, "values": {"electron_barrier_eV": 0.803, "hole_barrier_eV": 1.335, "work_function_of_slab_underside_eV": 3.721, "vacuum_level_change_on_adding_sheet_eV": 0.104, "rigid_work_of_separation_J_per_m2": 0.355, "spacing_between_outer_planes_A": 3.226}, "largest_force_eV_per_A": 0.03, "structure_from_learned_potential": {"cell_A": [[3.959, 8.701, 0.0], [-15.837, 4.351, 0.0], [0.0, 0.0, 27.464]], "symbols": ["Sn", "Sn", "S", "S", "Sn", "Sn", "S", "S", "Sn", "Sn", "S", "S", "Sn", "Sn", "S", "S", "Sn", "Sn", "S", "S", "Sn", "Sn", "S", "S", "Sn", "Sn", "S", "S", "Sn", "Sn", "S", "S", "Sn", "Sn", "S", "S", "Se", "Se", "Se", "Se", "Se", "Se", "Se", "Se", "Se", "Se", "Se", "Se", "Se", "Se", "Ta", "Ta", "Ta", "Ta", "Ta", "Ta", "Ta", "Ta", "Ta", "Ta", "Ta", "Ta", "Ta", "Ta", "Ta", "Ta", "Ta", "Ta", "Ta", "Ta", "Ta", "Ta", "Ta", "Ta", "Ta", "Ta", "Ta", "Ta", "Ta", "Ta", "Ta", "Ta", "Ta", "Ta", "Ta", "Ta", "Ta", "Ta", "Ta", "Ta", "Ta", "Ta", "Ta", "Ta", "Ta", "Ta", "Ta", "Ta", "Ta", "Ta", "Ta", "Ta", "Ta", "Ta", "Ta", "Ta", "Se", "Se", "Se", "Se", "Se", "Se", "Se", "Se", "Se", "Se", "Se", "Se", "Se", "Se"], "positions_A": [[-13.755, 5.144, 17.58], [-11.754, 7.338, 20.43], [-13.733, 5.569, 20.117], [-11.756, 7.733, 17.863], [-13.73, 9.509, 17.578], [-11.767, 11.684, 20.462], [-13.738, 9.912, 20.132], [-11.762, 12.06, 17.9], [-9.775, 5.128, 17.55], [-7.8, 7.335, 20.464], [-9.775, 5.57, 20.085], [-7.785, 7.714, 17.906], [-9.76, 9.49, 17.58], [-7.796, 11.682, 20.447], [-9.78, 9.919, 20.119], [-7.81, 12.086, 17.888], [-5.828, 5.164, 17.61], [-3.839, 7.341, 20.45], [-5.812, 5.564, 20.157], [-3.84, 7.718, 17.881], [-5.813, 9.478, 17.532], [-3.849, 11.675, 20.457], [-5.822, 9.911, 20.078], [-3.836, 12.073, 17.904], [-1.859, 0.772, 17.531], [0.117, 2.98, 20.456], [-1.857, 1.214, 20.066], [0.139, 3.376, 17.901], [-1.846, 5.128, 17.577], [0.12, 7.335, 20.458], [-1.859, 5.57, 20.114], [0.117, 7.723, 17.897], [-1.862, 9.492, 17.558], [0.122, 11.681, 20.436], [-1.861, 9.919, 20.098], [0.114, 12.087, 17.878], [0.003, 0.007, 14.299], [1.982, 4.349, 14.276], [-1.128, 3.116, 14.309], [-4.239, 1.867, 14.303], [0.849, 7.462, 14.3], [-2.261, 6.227, 14.276], [-5.37, 4.972, 14.259], [-8.482, 3.734, 14.298], [-3.393, 9.333, 14.298], [-6.502, 8.083, 14.3], [-9.611, 6.847, 14.302], [-12.72, 5.596, 14.284], [-7.634, 11.192, 14.299], [-10.748, 9.954, 14.279], [-9.752, 12.124, 13.05], [-11.729, 7.771, 13.041], [0.989, 2.173, 13.048], [-2.119, 0.937, 13.048], [2.965, 6.533, 13.044], [-0.14, 5.288, 13.048], [-3.242, 4.04, 13.043], [-6.36, 2.794, 13.046], [-1.268, 8.399, 13.047], [-4.384, 7.155, 13.042], [-7.497, 5.908, 13.05], [-10.598, 4.665, 13.044], [-5.516, 10.261, 13.045], [-8.621, 9.02, 13.048], [0.001, -0.001, 11.414], [1.981, 4.349, 11.404], [-1.129, 3.108, 11.416], [-4.24, 1.866, 11.414], [0.849, 7.458, 11.414], [-2.263, 6.217, 11.406], [-5.371, 4.972, 11.4], [-8.482, 3.729, 11.413], [-3.395, 9.322, 11.411], [-6.504, 8.079, 11.411], [-9.614, 6.839, 11.413], [-12.724, 5.594, 11.407], [-7.635, 11.188, 11.415], [-10.748, 9.944, 11.406], [-9.757, 12.12, 9.866], [-11.737, 7.769, 9.866], [0.99, 2.175, 9.866], [-2.121, 0.932, 9.866], [2.97, 6.526, 9.866], [-0.141, 5.283, 9.866], [-3.252, 4.04, 9.866], [-6.363, 2.797, 9.866], [-1.273, 8.39, 9.866], [-4.384, 7.148, 9.866], [-7.494, 5.904, 9.866], [-10.605, 4.661, 9.866], [-5.515, 10.255, 9.866], [-8.626, 9.012, 9.866], [0.0, 0.0, 8.238], [1.98, 4.351, 8.238], [-1.131, 3.108, 8.238], [-4.242, 1.865, 8.238], [0.848, 7.458, 8.238], [-2.262, 6.215, 8.238], [-5.373, 4.972, 8.238], [-8.484, 3.729, 8.238], [-3.394, 9.323, 8.238], [-6.505, 8.08, 8.238], [-9.616, 6.837, 8.238], [-12.726, 5.594, 8.238], [-7.636, 11.187, 8.238], [-10.747, 9.944, 8.238], [-9.757, 12.12, 7.0], [-11.737, 7.769, 7.0], [0.99, 2.175, 7.0], [-2.121, 0.932, 7.0], [2.97, 6.526, 7.0], [-0.141, 5.283, 7.0], [-3.252, 4.04, 7.0], [-6.363, 2.797, 7.0], [-1.273, 8.39, 7.0], [-4.384, 7.148, 7.0], [-7.494, 5.904, 7.0], [-10.605, 4.661, 7.0], [-5.515, 10.255, 7.0], [-8.626, 9.012, 7.0]]}, "structure_after_dft": {"cell_A": [[3.959, 8.701, 0.0], [-15.837, 4.351, 0.0], [0.0, 0.0, 27.464]], "symbols": ["Sn", "Sn", "S", "S", "Sn", "Sn", "S", "S", "Sn", "Sn", "S", "S", "Sn", "Sn", "S", "S", "Sn", "Sn", "S", "S", "Sn", "Sn", "S", "S", "Sn", "Sn", "S", "S", "Sn", "Sn", "S", "S", "Sn", "Sn", "S", "S", "Se", "Se", "Se", "Se", "Se", "Se", "Se", "Se", "Se", "Se", "Se", "Se", "Se", "Se", "Ta", "Ta", "Ta", "Ta", "Ta", "Ta", "Ta", "Ta", "Ta", "Ta", "Ta", "Ta", "Ta", "Ta", "Ta", "Ta", "Ta", "Ta", "Ta", "Ta", "Ta", "Ta", "Ta", "Ta", "Ta", "Ta", "Ta", "Ta", "Ta", "Ta", "Ta", "Ta", "Ta", "Ta", "Ta", "Ta", "Ta", "Ta", "Ta", "Ta", "Ta", "Ta", "Ta", "Ta", "Ta", "Ta", "Ta", "Ta", "Ta", "Ta", "Ta", "Ta", "Ta", "Ta", "Ta", "Ta", "Se", "Se", "Se", "Se", "Se", "Se", "Se", "Se", "Se", "Se", "Se", "Se", "Se", "Se"], "positions_A": [[-13.776, 5.148, 17.549], [-11.747, 7.328, 20.395], [-13.73, 5.562, 20.086], [-11.751, 7.752, 17.841], [-13.729, 9.536, 17.55], [-11.767, 11.668, 20.459], [-13.742, 9.91, 20.104], [-11.773, 12.063, 17.909], [-9.788, 5.114, 17.502], [-7.798, 7.319, 20.457], [-9.773, 5.572, 20.036], [-7.779, 7.729, 17.908], [-9.739, 9.5, 17.54], [-7.792, 11.665, 20.454], [-9.781, 9.923, 20.083], [-7.816, 12.096, 17.915], [-5.841, 5.182, 17.59], [-3.833, 7.336, 20.423], [-5.812, 5.563, 20.136], [-3.84, 7.728, 17.862], [-5.81, 9.494, 17.482], [-3.848, 11.652, 20.454], [-5.823, 9.909, 20.028], [-3.833, 12.076, 17.917], [-1.875, 0.764, 17.47], [0.12, 2.955, 20.446], [-1.858, 1.213, 20.004], [0.151, 3.379, 17.907], [-1.835, 5.124, 17.544], [0.121, 7.322, 20.469], [-1.857, 5.572, 20.082], [0.111, 7.735, 17.921], [-1.857, 9.5, 17.513], [0.127, 11.662, 20.416], [-1.862, 9.917, 20.056], [0.113, 12.101, 17.875], [0.01, 0.004, 14.309], [1.976, 4.338, 14.286], [-1.132, 3.116, 14.316], [-4.245, 1.861, 14.31], [0.849, 7.449, 14.318], [-2.266, 6.226, 14.284], [-5.368, 4.964, 14.275], [-8.482, 3.733, 14.312], [-3.396, 9.328, 14.301], [-6.507, 8.067, 14.307], [-9.612, 6.848, 14.302], [-12.716, 5.591, 14.287], [-7.642, 11.181, 14.317], [-10.759, 9.953, 14.286], [-9.754, 12.119, 13.058], [-11.733, 7.77, 13.043], [0.985, 2.171, 13.056], [-2.12, 0.932, 13.063], [2.962, 6.533, 13.048], [-0.142, 5.284, 13.055], [-3.245, 4.035, 13.046], [-6.363, 2.792, 13.057], [-1.269, 8.394, 13.059], [-4.388, 7.152, 13.043], [-7.499, 5.902, 13.055], [-10.599, 4.656, 13.053], [-5.52, 10.259, 13.057], [-8.623, 9.016, 13.058], [0.0, 0.001, 11.423], [1.979, 4.348, 11.415], [-1.131, 3.107, 11.424], [-4.241, 1.863, 11.424], [0.848, 7.459, 11.425], [-2.263, 6.217, 11.416], [-5.373, 4.971, 11.413], [-8.483, 3.728, 11.423], [-3.395, 9.324, 11.421], [-6.505, 8.079, 11.421], [-9.615, 6.838, 11.42], [-12.725, 5.594, 11.417], [-7.636, 11.186, 11.426], [-10.749, 9.945, 11.417], [-9.757, 12.12, 9.878], [-11.737, 7.769, 9.878], [0.99, 2.175, 9.878], [-2.121, 0.932, 9.878], [2.97, 6.526, 9.878], [-0.141, 5.283, 9.878], [-3.252, 4.04, 9.878], [-6.363, 2.797, 9.878], [-1.273, 8.39, 9.878], [-4.384, 7.148, 9.878], [-7.494, 5.904, 9.878], [-10.605, 4.661, 9.878], [-5.515, 10.255, 9.878], [-8.626, 9.012, 9.878], [0.0, 0.0, 8.249], [1.98, 4.351, 8.249], [-1.131, 3.108, 8.249], [-4.242, 1.865, 8.249], [0.848, 7.458, 8.249], [-2.262, 6.215, 8.249], [-5.373, 4.972, 8.249], [-8.484, 3.729, 8.249], [-3.394, 9.323, 8.249], [-6.505, 8.08, 8.249], [-9.616, 6.837, 8.249], [-12.726, 5.594, 8.249], [-7.636, 11.187, 8.249], [-10.747, 9.944, 8.249], [-9.757, 12.12, 7.0], [-11.737, 7.769, 7.0], [0.99, 2.175, 7.0], [-2.121, 0.932, 7.0], [2.97, 6.526, 7.0], [-0.141, 5.283, 7.0], [-3.252, 4.04, 7.0], [-6.363, 2.797, 7.0], [-1.273, 8.39, 7.0], [-4.384, 7.148, 7.0], [-7.494, 5.904, 7.0], [-10.605, 4.661, 7.0], [-5.515, 10.255, 7.0], [-8.626, 9.012, 7.0]]}}, {"contact_thickness": "1 layer", "contact_strains": [0.0357, -0.0224], "area_A2": 206.71, "weight": 0.64, "values": {"electron_barrier_eV": 0.902, "hole_barrier_eV": 1.236, "work_function_of_slab_underside_eV": 3.818, "vacuum_level_change_on_adding_sheet_eV": 0.104, "rigid_work_of_separation_J_per_m2": 0.345, "spacing_between_outer_planes_A": 3.236}, "largest_force_eV_per_A": 0.031, "structure_from_learned_potential": {"cell_A": [[11.878, 8.701, 0.0], [-11.878, 8.701, 0.0], [0.0, 0.0, 27.321]], "symbols": ["Sn", "Sn", "S", "S", "Sn", "Sn", "S", "S", "Sn", "Sn", "S", "S", "Sn", "Sn", "S", "S", "Sn", "Sn", "S", "S", "Sn", "Sn", "S", "S", "Sn", "Sn", "S", "S", "Sn", "Sn", "S", "S", "Sn", "Sn", "S", "S", "Sn", "Sn", "S", "S", "Sn", "Sn", "S", "S", "Sn", "Sn", "S", "S", "Se", "Se", "Se", "Se", "Se", "Se", "Se", "Se", "Se", "Se", "Se", "Se", "Se", "Se", "Se", "Se", "Se", "Se", "Ta", "Ta", "Ta", "Ta", "Ta", "Ta", "Ta", "Ta", "Ta", "Ta", "Ta", "Ta", "Ta", "Ta", "Ta", "Ta", "Ta", "Ta", "Ta", "Ta", "Ta", "Ta", "Ta", "Ta", "Ta", "Ta", "Ta", "Ta", "Ta", "Ta", "Ta", "Ta", "Ta", "Ta", "Ta", "Ta", "Ta", "Ta", "Ta", "Ta", "Ta", "Ta", "Ta", "Ta", "Ta", "Ta", "Ta", "Ta", "Ta", "Ta", "Ta", "Ta", "Ta", "Ta", "Ta", "Ta", "Ta", "Ta", "Ta", "Ta", "Ta", "Ta", "Ta", "Ta", "Ta", "Ta", "Ta", "Ta", "Ta", "Ta", "Ta", "Ta", "Se", "Se", "Se", "Se", "Se", "Se", "Se", "Se", "Se", "Se", "Se", "Se", "Se", "Se", "Se", "Se", "Se", "Se"], "positions_A": [[-4.363, 18.074, 17.4], [-2.386, 20.265, 20.315], [-4.359, 18.5, 19.942], [-2.372, 20.655, 17.756], [-0.42, 13.733, 17.435], [1.571, 15.93, 20.298], [-0.404, 14.153, 19.974], [1.575, 16.32, 17.73], [-0.406, 18.094, 17.44], [1.569, 20.277, 20.321], [-0.401, 18.499, 19.991], [1.582, 20.658, 17.756], [-0.395, 22.416, 17.399], [1.573, 24.61, 20.312], [-0.402, 22.848, 19.944], [1.575, 25.006, 17.757], [3.555, 9.36, 17.395], [5.534, 11.559, 20.3], [3.553, 9.8, 19.928], [5.535, 11.96, 17.744], [3.546, 13.73, 17.462], [5.539, 15.927, 20.294], [3.556, 14.154, 19.994], [5.537, 16.311, 17.726], [3.561, 18.102, 17.47], [5.533, 20.278, 20.314], [3.555, 18.501, 20.019], [5.536, 20.651, 17.748], [3.562, 22.423, 17.401], [5.533, 24.612, 20.313], [3.556, 22.849, 19.946], [5.538, 25.01, 17.759], [7.526, 13.713, 17.43], [9.499, 15.915, 20.3], [7.518, 14.151, 19.965], [9.499, 16.301, 17.739], [7.527, 18.08, 17.443], [9.49, 20.268, 20.312], [7.511, 18.5, 19.986], [9.486, 20.655, 17.752], [7.514, 22.422, 17.404], [9.489, 24.619, 20.307], [7.515, 22.851, 19.947], [9.497, 25.016, 17.747], [11.476, 18.069, 17.406], [13.446, 20.262, 20.298], [11.468, 18.498, 19.944], [13.437, 20.664, 17.742], [3.966, 14.509, 14.133], [-8.583, 9.187, 14.122], [7.916, 11.613, 14.183], [-4.618, 6.298, 14.151], [-5.289, 9.68, 14.144], [-0.003, -0.002, 14.143], [-0.657, 3.389, 14.179], [-1.316, 6.774, 14.172], [-1.986, 10.158, 14.176], [-2.635, 13.543, 14.177], [2.642, 3.87, 14.16], [1.983, 7.254, 14.167], [1.32, 10.636, 14.175], [0.671, 14.019, 14.154], [5.938, 4.362, 14.164], [5.278, 7.744, 14.164], [4.618, 11.127, 14.17], [8.575, 8.224, 14.161], [2.64, 12.565, 12.944], [1.976, 15.951, 12.933], [6.593, 9.679, 12.946], [5.942, 13.055, 12.944], [-6.598, 7.74, 12.931], [-1.322, 15.467, 12.943], [-1.988, 1.461, 12.952], [-2.639, 4.84, 12.953], [-3.298, 8.226, 12.943], [-3.961, 11.61, 12.952], [1.309, 1.941, 12.945], [0.658, 5.324, 12.946], [-0.002, 8.706, 12.945], [-0.662, 12.084, 12.952], [-7.264, 11.129, 12.942], [3.956, 5.811, 12.941], [3.295, 9.19, 12.943], [7.257, 6.291, 12.944], [3.959, 14.504, 11.325], [-8.582, 9.184, 11.321], [7.918, 11.603, 11.345], [-4.62, 6.287, 11.332], [-5.283, 9.67, 11.329], [-0.001, -0.002, 11.329], [-0.661, 3.384, 11.342], [-1.322, 6.768, 11.342], [-1.983, 10.152, 11.341], [-2.64, 13.536, 11.341], [2.638, 3.867, 11.336], [1.978, 7.251, 11.341], [1.318, 10.634, 11.342], [0.66, 14.018, 11.332], [5.937, 4.352, 11.338], [5.279, 7.736, 11.34], [4.618, 11.119, 11.341], [8.579, 8.218, 11.338], [2.64, 12.568, 9.808], [1.98, 15.952, 9.808], [6.599, 9.668, 9.808], [5.939, 13.052, 9.808], [-6.599, 7.734, 9.808], [-1.32, 15.469, 9.808], [-1.98, 1.45, 9.808], [-2.64, 4.834, 9.808], [-3.299, 8.218, 9.808], [-3.959, 11.602, 9.808], [1.32, 1.934, 9.808], [0.66, 5.317, 9.808], [0.0, 8.701, 9.808], [-0.66, 12.085, 9.808], [-7.259, 11.118, 9.808], [3.959, 5.801, 9.808], [3.299, 9.185, 9.808], [7.259, 6.284, 9.808], [3.959, 14.502, 8.207], [-8.578, 9.185, 8.207], [7.919, 11.602, 8.207], [-4.619, 6.284, 8.207], [-5.279, 9.668, 8.207], [0.0, 0.0, 8.207], [-0.66, 3.384, 8.207], [-1.32, 6.768, 8.207], [-1.98, 10.152, 8.207], [-2.64, 13.535, 8.207], [2.64, 3.867, 8.207], [1.98, 7.251, 8.207], [1.32, 10.635, 8.207], [0.66, 14.019, 8.207], [5.939, 4.351, 8.207], [5.279, 7.734, 8.207], [4.619, 11.118, 8.207], [8.578, 8.218, 8.207], [2.64, 12.568, 7.0], [1.98, 15.952, 7.0], [6.599, 9.668, 7.0], [5.939, 13.052, 7.0], [-6.599, 7.734, 7.0], [-1.32, 15.469, 7.0], [-1.98, 1.45, 7.0], [-2.64, 4.834, 7.0], [-3.299, 8.218, 7.0], [-3.959, 11.602, 7.0], [1.32, 1.934, 7.0], [0.66, 5.317, 7.0], [0.0, 8.701, 7.0], [-0.66, 12.085, 7.0], [-7.259, 11.118, 7.0], [3.959, 5.801, 7.0], [3.299, 9.185, 7.0], [7.259, 6.284, 7.0]]}, "structure_after_dft": {"cell_A": [[11.878, 8.701, 0.0], [-11.878, 8.701, 0.0], [0.0, 0.0, 27.321]], "symbols": ["Sn", "Sn", "S", "S", "Sn", "Sn", "S", "S", "Sn", "Sn", "S", "S", "Sn", "Sn", "S", "S", "Sn", "Sn", "S", "S", "Sn", "Sn", "S", "S", "Sn", "Sn", "S", "S", "Sn", "Sn", "S", "S", "Sn", "Sn", "S", "S", "Sn", "Sn", "S", "S", "Sn", "Sn", "S", "S", "Sn", "Sn", "S", "S", "Se", "Se", "Se", "Se", "Se", "Se", "Se", "Se", "Se", "Se", "Se", "Se", "Se", "Se", "Se", "Se", "Se", "Se", "Ta", "Ta", "Ta", "Ta", "Ta", "Ta", "Ta", "Ta", "Ta", "Ta", "Ta", "Ta", "Ta", "Ta", "Ta", "Ta", "Ta", "Ta", "Ta", "Ta", "Ta", "Ta", "Ta", "Ta", "Ta", "Ta", "Ta", "Ta", "Ta", "Ta", "Ta", "Ta", "Ta", "Ta", "Ta", "Ta", "Ta", "Ta", "Ta", "Ta", "Ta", "Ta", "Ta", "Ta", "Ta", "Ta", "Ta", "Ta", "Ta", "Ta", "Ta", "Ta", "Ta", "Ta", "Ta", "Ta", "Ta", "Ta", "Ta", "Ta", "Ta", "Ta", "Ta", "Ta", "Ta", "Ta", "Ta", "Ta", "Ta", "Ta", "Ta", "Ta", "Se", "Se", "Se", "Se", "Se", "Se", "Se", "Se", "Se", "Se", "Se", "Se", "Se", "Se", "Se", "Se", "Se", "Se"], "positions_A": [[-4.38, 18.099, 17.377], [-2.386, 20.26, 20.33], [-4.372, 18.513, 19.92], [-2.368, 20.657, 17.782], [-0.445, 13.754, 17.423], [1.565, 15.926, 20.302], [-0.416, 14.173, 19.962], [1.583, 16.355, 17.752], [-0.406, 18.141, 17.434], [1.593, 20.277, 20.342], [-0.387, 18.52, 19.985], [1.612, 20.675, 17.788], [-0.378, 22.414, 17.382], [1.584, 24.584, 20.336], [-0.393, 22.83, 19.928], [1.571, 24.99, 17.793], [3.537, 9.344, 17.352], [5.512, 11.537, 20.309], [3.527, 9.791, 19.887], [5.506, 11.957, 17.77], [3.513, 13.726, 17.445], [5.536, 15.891, 20.296], [3.538, 14.146, 19.979], [5.545, 16.311, 17.746], [3.578, 18.121, 17.471], [5.558, 20.265, 20.333], [3.578, 18.508, 20.019], [5.559, 20.676, 17.78], [3.589, 22.44, 17.384], [5.542, 24.615, 20.336], [3.573, 22.857, 19.929], [5.531, 25.032, 17.793], [7.511, 13.694, 17.411], [9.502, 15.869, 20.315], [7.509, 14.122, 19.949], [9.499, 16.276, 17.769], [7.544, 18.067, 17.433], [9.497, 20.24, 20.31], [7.52, 18.485, 19.975], [9.48, 20.671, 17.766], [7.52, 22.452, 17.393], [9.49, 24.636, 20.32], [7.522, 22.877, 19.935], [9.497, 25.064, 17.775], [11.477, 18.033, 17.372], [13.429, 20.23, 20.296], [11.455, 18.476, 19.909], [13.408, 20.67, 17.76], [3.974, 14.506, 14.145], [-8.59, 9.182, 14.14], [7.918, 11.611, 14.191], [-4.616, 6.296, 14.158], [-5.3, 9.679, 14.157], [-0.001, -0.011, 14.153], [-0.663, 3.377, 14.188], [-1.322, 6.769, 14.18], [-1.997, 10.159, 14.184], [-2.625, 13.53, 14.182], [2.632, 3.859, 14.17], [1.977, 7.249, 14.18], [1.317, 10.636, 14.184], [0.682, 14.008, 14.164], [5.937, 4.351, 14.173], [5.28, 7.737, 14.175], [4.622, 11.128, 14.179], [8.582, 8.216, 14.17], [2.649, 12.56, 12.947], [1.982, 15.943, 12.927], [6.597, 9.676, 12.954], [5.949, 13.053, 12.946], [-6.597, 7.74, 12.926], [-1.316, 15.457, 12.939], [-1.987, 1.454, 12.951], [-2.637, 4.836, 12.954], [-3.299, 8.227, 12.942], [-3.962, 11.607, 12.953], [1.307, 1.934, 12.942], [0.655, 5.318, 12.954], [-0.003, 8.704, 12.954], [-0.656, 12.078, 12.957], [-7.269, 11.125, 12.941], [3.956, 5.804, 12.951], [3.298, 9.188, 12.956], [7.261, 6.282, 12.947], [3.961, 14.501, 11.325], [-8.581, 9.185, 11.323], [7.92, 11.602, 11.342], [-4.618, 6.287, 11.331], [-5.281, 9.672, 11.329], [-0.001, -0.002, 11.329], [-0.661, 3.384, 11.34], [-1.321, 6.769, 11.34], [-1.981, 10.154, 11.339], [-2.638, 13.534, 11.338], [2.638, 3.869, 11.335], [1.979, 7.252, 11.342], [1.319, 10.633, 11.34], [0.661, 14.014, 11.331], [5.938, 4.353, 11.336], [5.28, 7.735, 11.34], [4.62, 11.117, 11.339], [8.58, 8.218, 11.337], [2.64, 12.568, 9.818], [1.98, 15.952, 9.818], [6.599, 9.668, 9.818], [5.939, 13.052, 9.818], [-6.599, 7.734, 9.818], [-1.32, 15.469, 9.818], [-1.98, 1.45, 9.818], [-2.64, 4.834, 9.818], [-3.299, 8.218, 9.818], [-3.959, 11.602, 9.818], [1.32, 1.934, 9.818], [0.66, 5.317, 9.818], [0.0, 8.701, 9.818], [-0.66, 12.085, 9.818], [-7.259, 11.118, 9.818], [3.959, 5.801, 9.818], [3.299, 9.185, 9.818], [7.259, 6.284, 9.818], [3.959, 14.502, 8.209], [-8.578, 9.185, 8.209], [7.919, 11.602, 8.209], [-4.619, 6.284, 8.209], [-5.279, 9.668, 8.209], [0.0, 0.0, 8.209], [-0.66, 3.384, 8.209], [-1.32, 6.768, 8.209], [-1.98, 10.152, 8.209], [-2.64, 13.535, 8.209], [2.64, 3.867, 8.209], [1.98, 7.251, 8.209], [1.32, 10.635, 8.209], [0.66, 14.019, 8.209], [5.939, 4.351, 8.209], [5.279, 7.734, 8.209], [4.619, 11.118, 8.209], [8.578, 8.218, 8.209], [2.64, 12.568, 6.983], [1.98, 15.952, 6.983], [6.599, 9.668, 6.983], [5.939, 13.052, 6.983], [-6.599, 7.734, 6.983], [-1.32, 15.469, 6.983], [-1.98, 1.45, 6.983], [-2.64, 4.834, 6.983], [-3.299, 8.218, 6.983], [-3.959, 11.602, 6.983], [1.32, 1.934, 6.983], [0.66, 5.317, 6.983], [0.0, 8.701, 6.983], [-0.66, 12.085, 6.983], [-7.259, 11.118, 6.983], [3.959, 5.801, 6.983], [3.299, 9.185, 6.983], [7.259, 6.284, 6.983]]}}], "run_times": ["starting structure from the learned potential PET-MAD, 2 runs (120 to 156 atoms): 41 to 43 s each on 16 vCPUs (AMD EPYC).", "r²SCAN+rVV10 relaxation in our DFT code, 2 runs (120 to 156 atoms): 809 to 913 s each on 60 vCPUs (AMD EPYC, Intel Xeon).", "r²SCAN+rVV10 single point in our DFT code, 2 runs (120 to 156 atoms): 194 to 261 s each on 60 vCPUs (AMD EPYC).", "r²SCAN+rVV10 single points on the whole and its two parts in our DFT code, 2 runs (120 to 156 atoms): 182 to 306 s each on 60 vCPUs (AMD EPYC)."]}